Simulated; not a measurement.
{"formula": "Ba2BiSbO6", "space_group": "C2/m", "property": "Seebeck coefficient against doping and temperature", "of": {"carriers": "holes"}, "method": {"name": "Boltzmann equation at a constant relaxation time, on HSE06's bands with spin–orbit coupling, as our own script fitted them to its levels and r²SCAN's", "program": "The DFT code and BoltzTraP2 26.3.1", "known_error": "In our only tests with gaps over 1 eV in r²SCAN, on three oxides and TiCoSb, whose gaps reach 2.2 eV, it fell short of all 14 measured coefficients, typically by a third."}, "notes": ["BoltzTraP2 interpolated the bands from 594 k-points that symmetry leaves distinct, and misses further points near the edges by about 1 meV.", "Each mass is that of one parabolic band with as many holes and the same conductivity or Seebeck coefficient.", "The values without an axis are for grains of all orientations side by side. In so low a symmetry the axes are the conductivity's principal ones, which are found anew at each doping and temperature.", "While one sign of carrier conducts, the coefficient depends on how the relaxation time changes with energy, and not on its length. The second set of values has scattering in proportion to the density of states, which in doped crystals missed measurements by more, nearly always falling short, and sometimes had the wrong sign.", "The highest power factor is sought among the dopings of 10¹⁷ to 10²¹ per cm³ that give the coefficient the carriers' own sign, and leave the Fermi level within 0.5 eV of the gap.", "Doping only moves the Fermi level in the static crystal's bands, which is crude at 10²¹ per cm³. Phonon drag and polarons are left out, and whether the crystal can be so doped or so heated isn't calculated.", "The remaining notes are on the crystal's structure and ground state.", "With spin–orbit coupling a gap in r²SCAN is usually too narrow, so it needn't be nearer the real one than the gap without."], "structure": {"cell": {"a": 10.465, "b": 6.041, "c": 6.094, "beta": 125.32}, "sites": [["Ba", "4i", 0.2489, 0, 0.7459], ["Bi", "2a", 0, 0, 0], ["Sb", "2d", 0, 0.5, 0.5], ["O", "4i", 0.2692, 0, 0.2141], ["O", "8j", 0.0294, 0.2666, 0.2999]], "relaxed_in": "r²SCAN", "starting_structure": "a measured one from the Crystallography Open Database"}, "values": {"net_doping_per_cm3": [1e+18, 1e+19, 1e+20, 1e+21], "seebeck_coefficient_microvolt_per_K": {"300 K": [578, 382, 199, 65], "600 K": [678, 480, 286, 108], "900 K": [722, 524, 327, 135]}, "seebeck_coefficient_with_scattering_by_density_of_states_microvolt_per_K": {"300 K": [510, 314, 135, 60], "600 K": [621, 424, 235, 99], "900 K": [687, 489, 296, 129]}, "seebeck_coefficient_by_axis_microvolt_per_K": {"best conducting": {"300 K": [573, 376, 192, 57], "600 K": [667, 469, 274, 99], "900 K": [711, 513, 316, 127]}, "second": {"300 K": [573, 376, 192, 57], "600 K": [667, 469, 274, 99], "900 K": [711, 513, 316, 127]}, "third": {"300 K": [620, 424, 250, 91], "600 K": [734, 536, 339, 133], "900 K": [762, 564, 364, 156]}}, "conductivity_over_relaxation_time_1e18_per_ohm_m_s": {"300 K": [0.041, 0.41, 4.0, 37], "600 K": [0.039, 0.39, 3.9, 36], "900 K": [0.037, 0.37, 3.7, 35]}, "conductivity_over_relaxation_time_by_axis_1e18_per_ohm_m_s": {"best conducting": {"300 K": [0.055, 0.55, 5.4, 43], "600 K": [0.049, 0.48, 4.8, 41], "900 K": [0.044, 0.44, 4.3, 39]}, "second": {"300 K": [0.055, 0.55, 5.3, 42], "600 K": [0.048, 0.48, 4.7, 40], "900 K": [0.043, 0.43, 4.3, 38]}, "third": {"300 K": [0.014, 0.14, 1.5, 27], "600 K": [0.02, 0.2, 2.1, 28], "900 K": [0.024, 0.24, 2.5, 28]}}, "fermi_level_below_the_valence_band_top_eV": {"300 K": [-0.11, -0.05, 0.03, 0.16], "600 K": [-0.27, -0.15, -0.03, 0.15], "900 K": [-0.46, -0.28, -0.1, 0.14]}, "conductivity_mass_in_electron_masses": {"300 K": [0.69, 0.69, 0.7, 0.75], "600 K": [0.73, 0.73, 0.73, 0.78], "900 K": [0.76, 0.76, 0.77, 0.81]}, "seebeck_mass_in_electron_masses": {"300 K": [1.9, 1.9, 2.0, 2.2], "600 K": [2.1, 2.1, 2.1, 2.0], "900 K": [2.0, 2.0, 1.9, 1.8]}, "highest_power_factor_over_relaxation_time_1e10_W_per_m_K2_s": {"300 K": 21, "600 K": 48, "900 K": 67}, "doping_at_that_power_factor_per_cm3": {"300 K": 4e+20, "600 K": 5e+20, "900 K": 7e+20}, "seebeck_coefficient_at_that_power_factor_microvolt_per_K": {"300 K": 109, "600 K": 156, "900 K": 170}, "gap_of_these_bands_eV": 2.52}, "ground_state": {"method": "r²SCAN", "program": "dft", "energy_above_hull_meV_per_atom": 0, "magnetic_order": "none"}, "notes_on_the_results": {"notes": ["The bands are r²SCAN's, corrected by a fit to HSE06's own levels at 53 k-points. Near the edges the fit misses a point that is left out of it by about 2 meV, on average.", "The bands have a gap of 2.52 eV, against a gap of 2.02 eV in r²SCAN with spin–orbit coupling.", "Within 0.3 eV of their top, the valence bands have maxima at the zone-boundary point k = (0.5, 0.5, −0.5) (2 valleys) and at the zone-boundary point k = (1, 0, 0) (one valley, 0.09 eV lower). Here k is in the reciprocal axes of the conventional cell. Valleys with a barrier of under 15 meV between them count as one.", "The remaining notes are on the crystal's structure and ground state.", "Without spin–orbit coupling, a wide gap in r²SCAN of an oxide of Bi is typically within about 10% of the measured edge of absorption."]}, "run_times": {"this_property": ["r²SCAN+SOC single point with band energies, 7 runs (10 atoms, 4×4×4 k-mesh): from 9 s (bands at 10 k-points) to 29 s (bands at 148 k-points) on 16 vCPUs (AMD EPYC), summing to 2.4 min.", "Gaussian-process model of a hybrid's correction to the bands, 3 runs: 1 s each on 4 vCPUs (Intel Xeon), summing to 3 s.", "HSE06+SOC single point with band energies, 2 runs (10 atoms, 3×3×3 k-mesh, light settings): 64 s (bands at 24 k-points) and 66 s (bands at 19 k-points) on 16 vCPUs (AMD EPYC).", "BoltzTraP2, band interpolation and Boltzmann transport (10 atoms, 2 bands, 594 irreducible k-points): 5 s on 4 vCPUs (Intel Xeon).", "BoltzTraP2, band interpolation and search for valleys (10 atoms, 2 bands, 594 irreducible k-points): 4 s on 4 vCPUs (Intel Xeon).", "Together these used 74 vCPU-minutes."]}}